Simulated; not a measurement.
{"formula": "YCr2O6", "space_group": "P-31m", "property": "plasma frequency and Fermi velocity", "method": {"name": "r²SCAN+U (U = 1 eV on Cr)", "program": "The DFT code and BoltzTraP2 26.3.1", "known_error": "In our tests on 28 metals, its plasma frequencies missed the measured ones by 13% in the median and were mostly too high, most of all in the magnets Fe and FeSn, at 1.7 and 2.6 times the measured."}, "notes": ["BoltzTraP2 interpolated the bands from 670 irreducible k-points. The sums over the Fermi surface are at 300 K, without spin–orbit coupling. The plasma frequency is Drude's, unscreened. All electrons are taken to have one mean free path λ, which isn't calculated. Correlations that make electrons heavier are left out.", "These figures depend on the U, and this method can leave a real Mott insulator metallic.", "These are the figures of the magnetic order that is given, and can change much with that order.", "The remaining notes are on the crystal's structure and ground state.", "r²SCAN+U can choose the wrong magnetic order, or give one to a crystal that really has none."], "caution": "Some of these results are doubtful; see the notes after them.", "structure": {"cell": {"a": 4.946, "c": 4.793}, "sites": [["Y", "1a", 0, 0, 0], ["Cr", "2d", "1/3", "2/3", 0.5], ["O", "6k", 0.3721, 0, 0.2838]], "relaxed_in": "r²SCAN+U (U = 1 eV on Cr)", "starting_structure": "a calculated one from the Open Quantum Materials Database"}, "values": {"plasma_frequency_eV": 1.25, "rms_fermi_velocity_1e5_m_per_s": 1.56, "resistivity_times_mean_free_path_1e-16_ohm_m2": 50.6, "lowest_plasma_frequency_eV": 1.06, "highest_plasma_frequency_eV": 1.56, "resistivity_times_mean_free_path_along_best_axis_1e-16_ohm_m2": 34.0, "resistivity_times_mean_free_path_along_worst_axis_1e-16_ohm_m2": 66.9, "spin_polarisation_of_current_percent": 100}, "ground_state": {"method": "r²SCAN+U", "program": "dft", "energy_above_hull_meV_per_atom": 102, "magnetic_order": "ferromagnetic"}, "notes_on_the_results": {"notes": ["The plasma frequency is 1.06 eV in the ab plane and 1.56 along c, with a root mean square of 1.25.", "The resistivity times λ is 66.9 × 10⁻¹⁶ Ω m² in the ab plane and 34.0 along c, with a harmonic mean of 50.6.", "The mean plasma frequency is 1.25 eV for the majority spin and 0.00 eV for the minority spin, which add in squares. In these sums the two spins have 0.28 and 0.00 states per eV and atom. With one relaxation time, the current's spin polarisation is 100%, in favour of the majority spin.", "In this method it has few carriers, whose number rests on a slight overlap of the bands, so these figures are only rough.", "The remaining notes are on the crystal's structure and ground state.", "The Cr ions lie on a symmetry axis and, by a rough count from the net moment, may have their d level partly filled, and no run started from a Jahn–Teller distortion that alternates from ion to ion. So r²SCAN+U could have missed a gap that needs such a distortion, or an order of the orbitals or charges.", "The crystal comes out as a metal with its U, which suits insulators: a U favours moments, and an order of charges or orbitals that would open a gap can be missed."]}, "run_times": {"this_property": ["r²SCAN+U single point with band energies, 5 runs (9 atoms, 1,200 k-points, spin-polarised): from 11 s (bands at 116 k-points) to 32 s (bands at 670 k-points) on 16 vCPUs, summing to 96 s.", "BoltzTraP2, band interpolation and Boltzmann transport, 3 runs (9 atoms, 5 bands): from 4 s (116 irreducible k-points) to 7 s (670 irreducible k-points) on 4 vCPUs (Intel Xeon), summing to 16 s.", "Together these used 27 vCPU-minutes."]}}